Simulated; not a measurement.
{"formula": "HgCdO2", "space_group": "R-3m", "property": "point defect", "of": {"defect": "Hg on Cd's site"}, "method": {"name": "r²SCAN supercell at one k-point, searched from several starting structures in PBEsol, corrected for its size, and set against HSE06's band edges", "program": "VASP 6.6.1, with our DFT code for the band edges and the permittivity, and pydefect 0.10.1 for the correction", "known_error": "This sort of defect wasn't checked systematically, but donors' levels deeper than 0.1 eV were 0.4 eV from measured ones on average, and anion vacancies' 0.6 eV, and localised holes were up to 0.8 eV too deep; formation energies were 0.5 eV off for Schottky and Frenkel pairs, nearly all in halides, and a like calculation of neutral oxygen vacancies was 0.8 eV off."}, "notes": ["Charges from +2 to −2 were calculated, in a supercell of 48 atoms whose images lie 9.6 Å apart. There, at one mean-value k-point, away from Γ, VASP relaxed 16 defect structures with PBEsol, and then, with r²SCAN, the best at each charge that the defect held. A relaxation stops, often at its first step in the second functional, once it is predicted to gain under 4 meV more in the first or 8 meV in the second, and that gain is counted. One that runs out of steps may have up to 50 meV left. The size correction (after Kumagai and Oba) uses a static permittivity of 7.4 to 10.5 by axis.", "An electron that might trap itself beside it wasn't sought. Only the nearest neighbours are listed, so longer bonds may be left out.", "The remaining notes are on the crystal's structure and ground state.", "The gap of an oxide of Zn, Cd, In or tetravalent Sn in r²SCAN is often half the real one."], "caution": "Some of these results are doubtful; see the notes after them.", "values": {"host_band_gap_eV": 1.92, "stable_charges": [1, 0], "transition_levels": [{"charges": "+1/0", "above_valence_band_eV": 0.34, "below_conduction_band_eV": 1.58, "kind": "hole localised at the defect"}], "formation_energy_with_fermi_level_at_valence_band_top_eV": {"+1": 0.31, "0": 0.64}, "formation_energy_with_fermi_level_in_mid_gap_eV": 0.64, "growth_for_these_energies": {"chemical_potentials_from_elements_at_0_K_eV": {"Hg": 0.0, "Cd": -1.61}, "in_equilibrium_with": ["elemental Hg", "solid CdO from the Materials Project"]}, "unpaired_electrons": {"+1": 1, "0": 0}}, "structure": {"cell": {"a": 3.49, "c": 18.682}, "sites": [["Hg", "3a", 0, 0, 0], ["Cd", "3b", 0, 0, 0.5], ["O", "6c", 0, 0, 0.1057]], "relaxed_in": "r²SCAN", "starting_structure": "a calculated one from the Materials Project"}, "ground_state": {"method": "r²SCAN", "program": "our DFT code", "energy_above_hull_meV_per_atom": 0, "magnetic_order": "none"}, "notes_on_the_results": {"notes": ["Aligned by the mean electrostatic potential, HSE06's valence-band top lies 0.70 eV below r²SCAN's, and its conduction-band bottom 0.35 eV above r²SCAN's, whose gap is 0.87 eV with the supercell's settings. These values leave out spin–orbit coupling, which widens the ground state's gap by 0.04 eV. Unless it is said below, a deep level stays put while those edges move, so its depth changes by that edge's shift.", "At the level (+1/0) the hole is localised on and around one Hg (one with 6 O neighbours). Its energy is taken from the orbital that it empties, in the distorted cell with that orbital filled, since r²SCAN would spread it out, and moves with the valence-band top from r²SCAN to HSE06. In our tests holes that spread this far over their neighbours came out 0.2 to 0.3 eV too deep in a cell of the usual size.", "At a charge of 0, it has 6 O at 2.37 Å, where Cd had 6 O at 2.31 Å. At a charge of +1 the defect has the localised hole. 25% of its orbital is on one Hg, with 50% in all on four O nearby. The Hg's 6 bonds to O, of 2.37 Å, change by between −0.14 and +0.07 Å.", "By these energies the crystal can't form from O₂ at 1000 K and 1 bar (−1.10 eV for O), so the growth that needs the least of that gas is taken, whether or not it is the best.", "The following capture's numbers are only for information, and aren't settled, since the carrier is loosely trapped, and in GaN such a one's emission came out 0.8 eV too low. At a charge of +1 the defect can capture an electron from the conduction-band bottom, which frees 1.58 eV. The atoms then move, by 3.1 amu^½ Å in mass-weighted distance, and give 0.41 eV to phonons, so the emission peaks at 1.17 eV. Of that relaxation, 0.14 eV is the correction for the cell's size, mostly for the ions' polarisation beyond it. The motion and its forces are only those within the cell. By the forces that set off that motion, the phonons' mean energy is 49 meV, and so the Huang–Rhys factor is 8.3. That makes the band 0.33 eV wide at half its height in the cold, and 0.39 eV at 300 K. The two states' parabolas cross 0.83 eV up, which is the classical barrier to capture without light. Any error in HSE06's gap passes into these energies."]}, "run_times": {"this_property": ["Our DFT code, HSE06 single point (4 atoms, 256 k-points): 15 s on 16 vCPUs (AMD EPYC).", "Our DFT code, r²SCAN single point with band energies (4 atoms, 432 k-points, bands at 4 k-points): 5 s on 4 vCPUs (AMD EPYC).", "Our DFT code, r²SCAN DFPT Γ-point phonons, permittivity and Born charges with their ground state (4 atoms, 432 k-points, 1,372-point k-mesh for the density and further k-points of its own for the field's response): 41 s on 16 vCPUs (AMD EPYC).", "pydefect, finite-size charge corrections, 18 runs: 2 to 5 s each on 4 vCPUs (AMD EPYC), summing to 45 s.", "Its runs, timed or not, include those on the perfect crystal, and any on an element, but not those behind its hull of competing phases."]}}